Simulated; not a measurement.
{"material": "amorphous SiO₂/largely crystalline HfO₂ with an oxide layer of 50% Ca and 50% Ce, at 10.9×10¹⁴ cations/cm²", "family": "thinner and thicker dipole layers between amorphous silica and largely crystalline hafnia", "design": {"dopant": "Ca", "codopant": "Ce", "share": 50, "cations": 12}, "added_cations_1e14_per_cm2": {"Ca": 5.44, "Ce": 5.44}, "method": "Learned potentials made this structure. NEP89 quenched the two films, and PET-MAD relaxed them, and then, with every mass set to 25 u, melted the middle of the stack at 5000 K, held it at 3200 K for 4.5 ps, cooled it to 1400 K in 9 ps and then to 100 K, and relaxed it. r²SCAN at 500 eV (PAW, Γ point, dipole correction) then relaxed it for up to 12 steps, towards 0.12 eV/Å. Atoms tagged 0 stayed where the potentials put them, and those tagged 2 moved as one body. The undoped stacks' and crystalline oxides' values were calculated beforehand in the DFT code, with the same PAW files. A threshold shift is the vacuum step of a blank, which is the same stack with a layer of HfO₂, less this stack's. The blank's layer has as many cations as this one. What HSE06 adds to the blank is taken from a blank with eight. No cell was tested for whether bonds still join the silica to the hafnia.", "check_against_measurements": "At this dose the method failed its check. With La, Al and Y, mean shifts from the blank were 0.37 V off, where predicting no shift gives 0.29, though the three came out in the measured order. From the stack with no layer, which wasn't the check's zero, they were 0.20 V off. The measured values were interpolated or scaled from other doses, and the other elements and quantities are unchecked at this one. No measured shift was compared for Ca. No measured shift was compared for Ce.", "limits": "There is no silicon channel, gate metal or fixed charge, and the layer was put at the interface by hand. The potentials have no explicit long-range electrostatics. PET-MAD's energies favour large dipoles more than r²SCAN's do, so it probably exaggerates differences between layers. The slab's free faces can set its gap. The melt's height is fixed by an assumed volume for each oxide, which the added thickness mostly repeats.", "note": "This is one small glass. Its step scatters from glass to glass by 0.6 to 1.2 V, depending on the layer, so only the mean of many is a prediction. A state's shares are as the DFT code divides it among the atoms, and another division would give other shares.", "zero_of_the_shifts": "The blank only adds HfO₂ to HfO₂, which should shift nothing, yet its vacuum step lies 0.41 ± 0.05 V from that of the stack with no layer, for an unknown cause. So the zero of these shifts is unsure by about that much, and those from the blank were mostly more negative than the measured ones.", "threshold_shift_of_all_cells_V": {"mean": -0.842, "standard_error": 0.06, "cells": 122, "mean_from_the_stack_with_no_layer": -0.416}, "r2SCAN": {"vacuum_step_hafnia_less_silica_eV": -0.349, "slab_gap_eV": 1.098, "highest_filled_state_shares": {"O": 0.92, "Si": 0.0, "Hf": 0.0, "Ca": 0.07, "Ce": 0.01}, "lowest_empty_state_shares": {"O": 0.04, "Si": 0.0, "Hf": 0.0, "Ca": 0.0, "Ce": 0.96}, "threshold_shift_V": -0.936, "largest_force_left_eV_per_angstrom": 0.082, "dopants": {"Ca": {"effective_coordination_number": 4.64, "oxygen_bond_angstrom": 2.31, "share_of_its_oxygens_on_Si": 0.21, "share_of_its_oxygens_on_Hf": 0.37}, "Ce": {"effective_coordination_number": 4.7, "oxygen_bond_angstrom": 2.2, "share_of_its_oxygens_on_Si": 0.27, "share_of_its_oxygens_on_Hf": 0.46}}, "Si_O_Si_bridges": 44, "oxygens_on_one_Si": 8, "O_O_bonds": 0}, "structure_from_the_learned_potentials": {"cell_angstrom": [10.5, 10.5, 31.0], "elements": "O O Si Si Si Si O Si O O O Si O O O O O O O O Si Si Si Si O O O O O O O Si O O O O O O Si O Si O O O Si Si Si Si O O Si Si Si O O O Si O O O O O O Si Si Si O O O O O O Hf O O O Hf O Hf O O Hf Hf O Hf O O O O Hf O Hf Hf O O O O O O O O O O O O O O O O Hf O O Hf Hf O Hf O O O O Hf Hf Hf O Hf Hf Hf Hf O O O O O O Hf O O O O Hf Hf O O Hf Ca O O Ca O O O Ce Ca O Ce Ca O Ca O Ce O O Ce O O O O O O O Ce Ca Ce O", "tags": "010000111110011101010010010000100010011011011011111011111011000100110000112111222221222122211122112221212111111212222112121212211211222112112121111111111111111111111111111111", "positions_angstrom": [[1.488, 1.186, 7.252], [3.621, 1.468, 10.172], [5.208, 3.607, 6.597], [2.001, 6.512, 8.818], [0.108, 1.765, 7.947], [2.524, 10.424, 7.027], [0.372, 3.816, 11.376], [8.113, 1.133, 12.231], [4.049, 1.108, 12.848], [5.896, 9.511, 13.123], [6.993, 2.367, 12.418], [10.142, 4.735, 8.247], [2.964, 9.984, 8.545], [9.534, 8.763, 10.837], [4.731, 9.707, 10.566], [8.091, 0.421, 13.637], [0.076, 7.246, 5.453], [5.773, 4.651, 18.024], [6.92, 10.474, 6.465], [6.979, 4.887, 15.709], [5.449, 0.636, 6.799], [6.545, 5.991, 6.738], [4.131, 4.762, 11.785], [3.738, 6.014, 6.462], [5.057, 3.62, 8.213], [6.647, 3.881, 10.279], [7.717, 6.801, 5.982], [5.443, 2.107, 6.12], [2.614, 6.814, 5.629], [1.752, 9.341, 6.095], [2.454, 7.103, 10.211], [5.653, 4.68, 9.276], [9.348, 0.839, 7.438], [1.266, 7.563, 7.821], [6.86, 8.329, 10.92], [9.539, 5.99, 7.426], [3.376, 6.123, 8.046], [4.297, 7.827, 12.1], [9.665, 4.861, 11.105], [9.103, 8.836, 6.568], [5.503, 8.876, 11.705], [0.243, 1.785, 9.563], [10.342, 3.314, 7.467], [9.534, 1.78, 11.929], [6.918, 3.887, 11.86], [9.23, 7.217, 6.382], [3.2, 1.785, 11.703], [5.802, 4.078, 16.46], [4.516, 5.246, 10.293], [9.192, 4.602, 9.575], [0.341, 2.204, 11.129], [4.172, 0.146, 9.424], [2.8, 7.276, 11.769], [8.365, 4.615, 12.127], [10.205, 6.326, 11.441], [1.478, 8.082, 12.246], [10.342, 7.866, 11.986], [7.96, 9.428, 8.662], [1.605, 1.513, 11.833], [7.736, 0.256, 10.923], [6.523, 4.466, 6.171], [3.907, 4.44, 6.034], [3.986, 0.092, 6.279], [8.054, 9.283, 10.295], [1.427, 7.761, 6.205], [8.323, 10.082, 7.236], [5.608, 4.641, 12.581], [3.094, 5.805, 12.493], [5.176, 6.732, 6.271], [1.083, 5.178, 8.858], [6.45, 5.825, 8.389], [5.37, 0.556, 8.418], [7.513, 1.804, 21.438], [4.014, 8.331, 19.608], [7.475, 4.253, 23.725], [0.421, 3.159, 19.736], [5.718, 9.672, 20.135], [2.227, 5.632, 21.834], [7.476, 8.034, 25.104], [0.48, 6.787, 23.522], [3.976, 4.259, 23.734], [5.726, 5.37, 24.008], [3.974, 8.037, 25.109], [9.2, 8.161, 21.568], [5.726, 0.126, 24.016], [0.476, 4.258, 23.734], [9.225, 1.488, 25.496], [7.469, 3.147, 19.787], [2.225, 1.493, 25.504], [3.975, 2.789, 25.128], [5.726, 1.49, 25.494], [0.485, 7.077, 21.393], [7.456, 7.078, 21.425], [2.205, 2.932, 21.583], [2.226, 9.185, 25.54], [2.226, 3.938, 25.547], [3.985, 3.073, 19.715], [7.205, 7.102, 13.877], [9.222, 3.933, 25.546], [0.478, 9.512, 23.724], [3.968, 1.54, 23.541], [5.701, 8.166, 21.6], [2.224, 6.743, 25.487], [2.42, 10.28, 18.108], [7.474, 1.535, 23.539], [9.23, 0.392, 21.843], [0.493, 8.424, 19.761], [9.19, 5.636, 21.797], [9.19, 10.073, 18.076], [5.744, 4.306, 20.205], [9.02, 2.118, 17.05], [3.964, 6.788, 23.523], [9.26, 9.624, 20.064], [0.478, 8.035, 25.109], [5.728, 9.181, 25.536], [2.226, 0.131, 24.022], [7.476, 9.508, 23.718], [6.766, 10.172, 15.789], [8.772, 7.35, 16.283], [3.974, 9.512, 23.724], [2.201, 9.661, 20.082], [0.475, 2.788, 25.128], [3.936, 1.814, 21.479], [9.227, 6.738, 25.476], [0.442, 1.818, 21.434], [9.226, 5.369, 24.008], [2.225, 5.375, 24.013], [3.973, 7.05, 21.413], [5.713, 2.898, 21.657], [5.729, 3.935, 25.546], [9.222, 2.941, 21.624], [2.271, 8.169, 21.564], [5.724, 6.741, 25.474], [0.477, 1.54, 23.541], [7.476, 2.786, 25.124], [5.698, 5.606, 21.88], [7.49, 0.419, 19.954], [9.224, 9.178, 25.534], [5.748, 0.374, 21.862], [9.227, 4.431, 20.067], [9.227, 0.125, 24.017], [2.194, 0.39, 21.868], [7.474, 6.782, 23.52], [2.114, 4.391, 20.096], [4.108, 9.099, 16.898], [4.359, 4.64, 15.853], [4.059, 0.439, 15.685], [5.351, 6.274, 14.512], [9.081, 5.306, 18.172], [9.712, 8.054, 13.424], [3.997, 5.606, 19.97], [5.547, 0.89, 14.412], [8.933, 5.586, 14.59], [5.548, 7.283, 16.695], [7.965, 8.805, 14.571], [2.077, 4.031, 15.654], [0.493, 5.698, 19.945], [0.42, 6.433, 17.247], [2.206, 4.903, 18.048], [3.832, 1.5, 17.84], [0.345, 5.182, 15.444], [7.433, 8.354, 19.67], [3.848, 6.199, 17.762], [7.319, 5.705, 19.958], [5.824, 2.454, 16.448], [2.592, 7.364, 16.734], [5.557, 10.419, 18.188], [2.213, 2.294, 17.009], [3.368, 3.388, 11.864], [0.477, 0.452, 19.95], [7.487, 6.583, 17.737], [0.426, 1.16, 17.797], [7.574, 0.99, 17.6], [3.951, 0.424, 20.06]]}, "structure_after_r2SCAN": {"cell_angstrom": [10.5, 10.5, 31.0], "elements": "O O Si Si Si Si O Si O O O Si O O O O O O O O Si Si Si Si O O O O O O O Si O O O O O O Si O Si O O O Si Si Si Si O O Si Si Si O O O Si O O O O O O Si Si Si O O O O O O Hf O O O Hf O Hf O O Hf Hf O Hf O O O O Hf O Hf Hf O O O O O O O O O O O O O O O O Hf O O Hf Hf O Hf O O O O Hf Hf Hf O Hf Hf Hf Hf O O O O O O Hf O O O O Hf Hf O O Hf Ca O O Ca O O O Ce Ca O Ce Ca O Ca O Ce O O Ce O O O O O O O Ce Ca Ce O", "tags": "010000111110011101010010010000100010011011011011111011111011000100110000112111222221222122211122112221212111111212222112121212211211222112112121111111111111111111111111111111", "positions_angstrom": [[1.488, 1.186, 7.252], [3.598, 1.478, 10.116], [5.208, 3.607, 6.597], [2.001, 6.512, 8.818], [0.108, 1.765, 7.947], [2.524, 10.424, 7.027], [0.284, 3.758, 11.399], [8.057, 1.048, 12.286], [3.982, 1.075, 12.751], [5.87, 9.49, 13.065], [6.948, 2.298, 12.406], [10.142, 4.735, 8.247], [2.964, 9.984, 8.545], [9.49, 8.708, 10.827], [4.714, 9.684, 10.543], [8.038, 0.343, 13.693], [0.076, 7.246, 5.453], [5.302, 4.475, 17.942], [6.92, 10.474, 6.465], [6.543, 4.713, 15.639], [5.449, 0.636, 6.799], [6.545, 5.991, 6.738], [4.079, 4.726, 11.746], [3.738, 6.014, 6.462], [5.057, 3.62, 8.213], [6.623, 3.834, 10.257], [7.717, 6.801, 5.982], [5.443, 2.107, 6.12], [2.614, 6.814, 5.629], [1.752, 9.341, 6.095], [2.419, 7.103, 10.216], [5.653, 4.68, 9.276], [9.348, 0.839, 7.438], [1.266, 7.563, 7.821], [6.81, 8.264, 10.875], [9.539, 5.99, 7.426], [3.376, 6.123, 8.046], [4.221, 7.829, 12.091], [9.601, 4.822, 11.113], [9.103, 8.836, 6.568], [5.467, 8.827, 11.674], [0.184, 1.767, 9.559], [10.342, 3.314, 7.467], [9.488, 1.678, 11.95], [6.856, 3.807, 11.844], [9.23, 7.217, 6.382], [3.133, 1.778, 11.635], [5.351, 3.92, 16.387], [4.512, 5.255, 10.281], [9.175, 4.591, 9.561], [0.264, 2.151, 11.133], [4.172, 0.146, 9.424], [2.732, 7.257, 11.78], [8.286, 4.565, 12.113], [10.151, 6.281, 11.433], [1.394, 8.02, 12.277], [10.251, 7.81, 12.01], [7.96, 9.428, 8.662], [1.553, 1.459, 11.781], [7.681, 0.184, 10.962], [6.523, 4.466, 6.171], [3.907, 4.44, 6.034], [3.986, 0.092, 6.279], [8.016, 9.237, 10.296], [1.427, 7.761, 6.205], [8.323, 10.082, 7.236], [5.534, 4.535, 12.552], [3.065, 5.78, 12.479], [5.176, 6.732, 6.271], [1.083, 5.178, 8.858], [6.45, 5.825, 8.389], [5.37, 0.556, 8.418], [7.014, 1.553, 21.334], [3.533, 8.077, 19.49], [6.974, 3.999, 23.608], [-0.066, 2.92, 19.637], [5.214, 9.429, 20.019], [1.724, 5.386, 21.712], [6.975, 7.78, 24.986], [-0.021, 6.533, 23.405], [3.474, 4.005, 23.617], [5.225, 5.116, 23.891], [3.472, 7.783, 24.992], [8.708, 7.907, 21.441], [5.225, -0.128, 23.899], [-0.026, 4.004, 23.617], [8.724, 1.234, 25.379], [6.963, 2.866, 19.642], [1.723, 1.239, 25.387], [3.474, 2.535, 25.01], [5.224, 1.236, 25.377], [-0.006, 6.821, 21.277], [6.963, 6.824, 21.317], [1.719, 2.681, 21.461], [1.724, 8.931, 25.423], [1.724, 3.684, 25.43], [3.511, 2.826, 19.594], [6.932, 7.002, 13.848], [8.721, 3.679, 25.428], [-0.023, 9.258, 23.607], [3.467, 1.286, 23.424], [5.212, 7.924, 21.482], [1.723, 6.489, 25.37], [1.965, 10.034, 17.978], [6.973, 1.281, 23.422], [8.75, 0.142, 21.723], [0.002, 8.164, 19.627], [8.706, 5.38, 21.679], [8.698, 9.852, 17.979], [5.253, 4.064, 20.102], [8.609, 1.908, 16.949], [3.462, 6.534, 23.406], [8.782, 9.379, 19.956], [-0.024, 7.781, 24.992], [5.226, 8.927, 25.418], [1.724, -0.123, 23.904], [6.974, 9.254, 23.6], [6.455, 10.024, 15.74], [8.388, 7.196, 16.26], [3.473, 9.258, 23.607], [1.714, 9.411, 19.96], [-0.026, 2.534, 25.011], [3.447, 1.565, 21.369], [8.726, 6.484, 25.359], [-0.044, 1.566, 21.314], [8.724, 5.115, 23.891], [1.724, 5.121, 23.896], [3.486, 6.805, 21.308], [5.226, 2.657, 21.551], [5.227, 3.681, 25.429], [8.718, 2.687, 21.492], [1.778, 7.922, 21.434], [5.222, 6.487, 25.357], [-0.024, 1.286, 23.424], [6.974, 2.532, 25.007], [5.21, 5.366, 21.764], [6.996, 0.148, 19.87], [8.723, 8.924, 25.417], [5.24, 0.129, 21.743], [8.739, 4.177, 19.948], [8.726, -0.129, 23.9], [1.695, 0.139, 21.747], [6.973, 6.528, 23.403], [1.627, 4.141, 19.98], [3.655, 8.91, 16.733], [3.934, 4.464, 15.735], [3.727, 0.284, 15.552], [5.056, 6.151, 14.478], [8.584, 5.059, 18.055], [9.554, 7.995, 13.412], [3.513, 5.36, 19.87], [5.331, 0.776, 14.418], [8.552, 5.407, 14.618], [5.114, 7.099, 16.616], [7.775, 8.682, 14.567], [1.63, 3.864, 15.652], [-0.0, 5.457, 19.815], [-0.022, 6.254, 17.259], [1.754, 4.673, 17.945], [3.379, 1.271, 17.734], [-0.03, 5.09, 15.4], [6.941, 8.086, 19.537], [3.383, 6.019, 17.692], [6.845, 5.447, 19.855], [5.413, 2.298, 16.391], [2.129, 7.196, 16.693], [5.068, 10.212, 18.081], [1.753, 2.043, 16.889], [3.264, 3.384, 11.776], [0.001, 0.206, 19.816], [7.037, 6.406, 17.677], [-0.019, 0.84, 17.613], [7.141, 0.856, 17.602], [3.452, 0.177, 19.948]]}, "run_times": ["melt and quench of 2 cells with the learned potential PET-MAD, 64 runs (174 atoms): 2,897 to 6,172 s each on 4 vCPUs (AMD EPYC, Intel Xeon).", "r²SCAN relaxation, 128 runs (174 atoms): 492 to 6,508 s each on 16 vCPUs (AMD EPYC, Intel Xeon).", "HSE06 single point, 3 runs (174 atoms): 1,021 to 1,399 s each on 16 vCPUs (Intel Xeon)."]}